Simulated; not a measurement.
{"formula": "Ba2TmCu3O7", "space_group": "Pmmm", "property": "surface energy and work function", "of": {"face": "(0 1 1)", "termination": "half a plane of O, with O at 0.43 Å and Cu at 0.52 Å beneath it as cut"}, "method": {"name": "r²SCAN on a slab", "program": "our DFT code", "known_error": "In our r²SCAN tests on four faces of Fe and Ni, work functions were 0.25 to 1.0 eV too low, and Fe's mean surface energy matched measurement; other magnets' are untested."}, "notes": ["The slab was started in the crystal's magnetic order, and no other was tried at the face.", "The surface stress is rough: in our test on one face of a metal, it went from 0.8 to 1.9 N/m with the mesh and the thickness.", "The moments are sizes, for each element's outermost atoms, however deep those lie. Each is within a sphere whose radius is about 0.4 of its atom's shortest bond, so a change in that bond at the face changes the value by that alone.", "The cut leaves half of one plane on each side, and a face that ends in a whole plane can have very different values.", "The cut breaks 17.2 Ba–O (2.72 to 3.00 Å), 6.5 Cu–O (1.93 to 1.95 Å) and 4.3 Tm–O (2.37 Å) bonds per nm², for the two new faces together.", "The slab is bare and stoichiometric. A learned potential (PET-OMat) chose its cut and starting positions, from which r²SCAN relaxed it. A reconstruction may have been missed, and no other thickness was tried.", "The remaining notes are on the crystal's structure and ground state.", "Tm is calculated as trivalent, with its 4f electrons held in the core, so their moment and levels are left out. Its PAW file is pslibrary's, regenerated with an added f projector that was set by agreement with VASP.", "Without a U, r²SCAN can turn an insulating oxide or halide with moments into a metal.", "r²SCAN can give a metal moments that are too large, or that the real one lacks, and can choose the wrong order."], "values": {"surface_energy_J_per_m2": 1.15, "work_function_eV": 4.36, "tensile_surface_stress_averaged_over_directions_N_per_m": 1.9, "outer_atoms_move_out_from_slab_middle_A": {"O": -0.12}, "moment_within_spheres_of_topmost_atoms_μB": {"Cu": 0.47}, "their_moment_within_spheres_in_the_crystal_μB": {"Cu": 0.42}}, "structure": {"cell": {"a": 3.798, "b": 3.854, "c": 11.609}, "sites": [["Ba", "2q", 0, 0, 0.3169], ["Tm", "1a", 0, 0, 0], ["Cu", "1h", 0.5, 0.5, 0.5], ["Cu", "2t", 0.5, 0.5, 0.1425], ["O", "1d", 0.5, 0, 0.5], ["O", "2r", 0, 0.5, 0.1187], ["O", "2s", 0.5, 0, 0.1193], ["O", "2t", 0.5, 0.5, 0.3405]], "relaxed_in": "r²SCAN", "starting_structure": "a calculated one from the Materials Project", "slab": {"atoms": 78, "thickness_A": 11.0, "surface_cell": {"a": 7.6, "b": 12.23, "gamma": 90.0}}}, "ground_state": {"method": "r²SCAN", "program": "our DFT code", "energy_above_hull_meV_per_atom": 14, "magnetic_order_without_4f_moments": "antiferromagnetic"}, "notes_on_the_results": {"notes": ["Another cut of this face gives 1.25 J/m², as the mean of its two sides.", "Another cut of this face gives 1.14 J/m², as the mean of its two sides."]}, "run_times": {"this_property": ["The learned potential PET-OMat, first guess at the structure, which DFT may not use (26 atoms): 10 s on 4 vCPUs (AMD EPYC).", "The learned potential PET-OMat, screening and relaxations of candidate slabs, 4 runs: from 46 s (at most 96 atoms, 1 face) to 9.1 min (at most 140 atoms, 6 faces) on 16 vCPUs, summing to 14 min.", "Our DFT code, r²SCAN relaxation in a fixed cell, 6 runs (spin-polarised, cell with vacuum): from 67 s (26 atoms, 49 k-points, 4 steps) to 15 min (78 atoms, 15 k-points, 13 steps) on 16 vCPUs (AMD EPYC), summing to 43 min.", "Our DFT code, r²SCAN single point, 8 runs (spin-polarised): from 76 s (26 atoms, 100 k-points, cell with vacuum) to 12 min (78 atoms, 40 k-points, cell with vacuum) on 16 vCPUs, summing to 46 min.", "Together these used 28 vCPU-hours.", "These runs were for 5 cuts of its faces together."]}}